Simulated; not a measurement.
{"formula": "K2Ca3Si3O10", "space_group": "P-1", "property": "band gap under pressure", "method": {"name": "r²SCAN, from cells of slightly less and more volume with the shape and atoms relaxed, at 0 K", "program": "dft", "known_error": "In our tests of r²SCAN on nine mostly stiff crystals without moments, the gap's dE/d ln V was on average 1.0 eV from the measured one and its dE/dP 7 meV per GPa, though a soft crystal's error per GPa can be many times that."}, "notes": ["The remaining notes are on the crystal's structure and ground state.", "The gap in r²SCAN is typically 20 to 30% too narrow, by our tests."], "caution": "Some of these results are doubtful; see the notes after them.", "structure": {"cell": {"a": 5.665, "b": 7.39, "c": 11.895, "alpha": 85.73, "beta": 80.53, "gamma": 88.41}, "sites": [["K", "2i", 0.1687, 0.4411, 0.3507], ["K", "2i", 0.2787, 0.5401, 0.875], ["Ca", "2i", 0.1726, 0.9713, 0.3609], ["Ca", "2i", 0.2093, 0.7447, 0.1251], ["Ca", "2i", 0.2696, 0.0039, 0.8427], ["Si", "2i", 0.2468, 0.2291, 0.0796], ["Si", "2i", 0.3406, 0.313, 0.6498], ["Si", "2i", 0.362, 0.7548, 0.59], ["O", "2i", 0.0812, 0.2386, 0.7043], ["O", "2i", 0.1068, 0.2164, 0.9697], ["O", "2i", 0.12, 0.8316, 0.5499], ["O", "2i", 0.1294, 0.07, 0.1751], ["O", "2i", 0.2123, 0.4333, 0.125], ["O", "2i", 0.3247, 0.537, 0.6356], ["O", "2i", 0.4198, 0.2457, 0.5208], ["O", "2i", 0.4647, 0.8537, 0.6862], ["O", "2i", 0.4641, 0.7504, 0.2693], ["O", "2i", 0.4666, 0.8113, 0.9604]], "relaxed_in": "r²SCAN", "starting_structure": "a measured one from the Crystallography Open Database"}, "values": {"gap_slope_with_pressure_meV_per_GPa": null, "gap_slope_with_log_volume_eV": null, "least_direct_gap_slope_with_log_volume_eV": null, "hydrostatic_bulk_modulus_GPa": null}, "ground_state": {"method": "r²SCAN", "program": "dft", "energy_above_hull_meV_per_atom": 0, "band_gap_eV": 4.83, "magnetic_order": "none"}, "notes_on_the_results": {"notes": ["Under pressure the structure rearranges, with atoms moving by up to 0.16 Å, so the numbers that follow may be far off, and don't count as results. With 2% less and more volume (steps of 0.02 in ln V), and the shape and atoms relaxed, the pressure changes by +0.91 and −1.42 GPa, which is a bulk modulus of 58.1 GPa. Each 1% of volume changes a by 0.17%, b by 0.32% and c by 0.59%, and the angles too. The r²SCAN gap changes by +141 meV when squeezed and by −90 meV when stretched. Those make no single slope. The squeezed side alone gives a dE/d ln V of −7.06 eV and the stretched side −4.50, and neither counts as a result. The least direct gap changes by +150 meV when squeezed and by −103 meV when stretched. Those make no single slope. The squeezed side alone gives a dE/d ln V of −7.49 eV and the stretched side −5.17, and neither counts as a result."]}, "run_times": {"this_property": ["r²SCAN relaxation in a fixed cell, 11 runs (36 atoms, 96 k-points): from 49 s (4 steps) to 88 s (7 steps) on 16 vCPUs (AMD EPYC), summing to 13 min.", "r²SCAN single point with band energies, 3 runs (36 atoms, 24 k-points, bands at 37 k-points): 16 to 20 s each on 16 vCPUs (AMD EPYC), summing to 56 s.", "Together these used 3.8 vCPU-hours."]}}